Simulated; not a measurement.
{"formula": "ThV2Al20", "space_group": "Fd-3m", "property": "plasma frequency and Fermi velocity", "method": {"name": "r²SCAN", "program": "The DFT code and BoltzTraP2 26.3.1", "known_error": "In our tests on 28 metals, its plasma frequencies missed the measured ones by 13% in the median and were mostly too high, most of all in the magnets Fe and FeSn, at 1.7 and 2.6 times the measured."}, "notes": ["BoltzTraP2 interpolated the bands from 1330 irreducible k-points. The sums over the Fermi surface are at 300 K, without spin–orbit coupling. The plasma frequency is Drude's, unscreened. All electrons are taken to have one mean free path λ, which isn't calculated. Correlations that make electrons heavier are left out."], "values": {"plasma_frequency_eV": 2.93, "rms_fermi_velocity_1e5_m_per_s": 3.85, "resistivity_times_mean_free_path_1e-16_ohm_m2": 24.9}, "structure": {"origin_choice": 2, "cell": {"a": 14.463}, "sites": [["Th", "8a", 0.125, 0.125, 0.125], ["V", "16d", 0.5, 0.5, 0.5], ["Al", "16c", 0, 0, 0], ["Al", "48f", 0.4879, 0.125, 0.125], ["Al", "96g", 0.0585, 0.0585, 0.3262]], "relaxed_in": "r²SCAN", "starting_structure": "a calculated one from the Materials Project"}, "ground_state": {"method": "r²SCAN", "program": "dft", "energy_above_hull_meV_per_atom": 0, "magnetic_order": "none"}, "notes_on_the_results": {"notes": ["On their own k-mesh, these sums have 0.36 states per eV and atom at the Fermi level."]}, "run_times": {"this_property": ["r²SCAN single point with band energies, 14 runs (46 atoms, 4×4×4 k-mesh): from 12 s (bands at 10 k-points) to 2.1 min (bands at 665 k-points) on 16 vCPUs (AMD EPYC), summing to 16 min.", "BoltzTraP2, band interpolation and Boltzmann transport, 7 runs (46 atoms): from 3 s (15 bands, 20 irreducible k-points) to 34 s (16 bands, 1,330 irreducible k-points) on 4 vCPUs (AMD EPYC), summing to 71 s.", "Together these used 4.3 vCPU-hours."]}}